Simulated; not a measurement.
{"formula": "IrGe", "space_group": "Pnma", "property": "relaxed structure and ground state", "method": {"name": "r²SCAN", "program": "ABINIT 10.8.3", "in_general": "The crystal is relaxed with density functional theory in ABINIT, a plane-wave PAW code, using r²SCAN, a meta-GGA functional, with spin. DFT starts from a learned potential's guess (PET-MAD or PET-OMat) where that lies near the starting structure, and from the starting structure too where the guess goes far. A few collinear magnetic orders are tried wherever a moment survives, and the relaxation keeps the starting symmetry unless such an order lowers it. All this is at 0 K, for perfectly ordered crystals, without zero-point energy, spin–orbit coupling, a Hubbard U or long-range dispersion forces. ABINIT's PAW files are the JTH set, which was made with PBE."}, "structure": {"cell": {"a": 5.572, "b": 3.591, "c": 6.289}, "sites": [["Ir", "4c", 0.001, 0.25, 0.2102], ["Ge", "4c", 0.1947, 0.25, 0.5792]], "relaxed_in": "r²SCAN", "starting_structure": "a measured one from the Crystallography Open Database", "before_relaxation": {"space_group": "Pnma", "cell": {"a": 5.611, "b": 3.49, "c": 6.281}, "sites": [["Ir", "4c", 0.01, 0.25, 0.192], ["Ge", "4c", 0.185, 0.25, 0.59]]}}, "values": {"volume_Å3_per_atom": 15.73, "density_g_per_cm3": 13.98, "formation_energy_eV_per_atom": -0.327, "band_gap_eV": 0.0, "magnetic_order": "none"}, "measured": ["Measured at an unlisted temperature: a = 5.611 Å, b = 3.490 Å and c = 6.281 Å (Wyckoff, Crystal Structures, volume 1, 1963; COD 9008933). The relaxed volume is 2.3% larger. In the measured cell, the relaxed fractional coordinates put every atom within 0.13 Å of its measured place."], "notes_on_the_results": {"notes": ["Relaxed IrGe: space group Pnma, 8 atoms in the primitive cell, 15.73 Å³ per atom, 13.98 g/cm³", "Neighbours: Ir has 6 Ge at 2.48 to 2.60 Å and 2 Ir at 2.83 Å. Ge has 6 Ir at 2.48 to 2.60 Å. The shortest Ge–Ge distance is 2.99 Å.", "Formation energy: −0.327 eV per atom, from fcc Ir (space group Fm-3m) and Ge (space group Fd-3m).", "Magnetism: no moments. No lower state came from starting with parallel spins.", "Band gap (r²SCAN): none, so it is a metal. The density of states at the Fermi level, averaged over about 0.1 eV, is 0.52 per eV per atom."]}, "run_times": {"this_calculation": ["ABINIT, r²SCAN single point, 4 runs (8 atoms): from 2.9 min (54 k-points, spin-polarised, light settings) to 5.8 min (200 k-points, spin-polarised, light settings) on 16 vCPUs (AMD EPYC), summing to 16 min.", "The learned potential PET-OMat, finite-difference Hessian to precondition DFT's relaxation, 2 runs (8 atoms): 8 to 10 s each on 4 vCPUs.", "ABINIT, r²SCAN relaxation, 2 runs (8 atoms): 7.4 min (360 k-points, 2 steps) and 11 min (168 k-points, 4 steps) on 16 vCPUs (AMD EPYC).", "ABINIT, r²SCAN single point with band energies (8 atoms, 360 k-points, bands at 176 k-points): 6.6 min on 16 vCPUs (AMD EPYC).", "Together these used 11 vCPU-hours."]}}